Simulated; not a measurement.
{"formula": "NaLiMgGe", "space_group": "F-43m", "property": "orbital make-up of the electronic states", "method": {"name": "r²SCAN, with Löwdin's projections of the states", "program": "our DFT code", "known_error": "In our tests on 61 crystals, our DFT code and VASP agreed within 0.05 eV on a centre and 1 point on a share nine times in ten, but another choice of orbitals often changes a share by 10 to 60% of itself, and typically moves a centre by 0.1 eV, or by 0.3 for an early metal's d and 0.7 for a metal's p."}, "notes": ["Our DFT code projects the states on free atoms' orbitals, made orthogonal by Löwdin's method, and our own script averages over energy, so counts and shares are approximate.", "A shell's centre is the mean energy of the middle 80% of its filled states, over all its element's atoms, and its marks are the means around their 10% and 90% points. Its count includes its share of the bonds, so a formally empty shell has one too.", "Energies are from the valence-band top, and states are counted down to −17 eV. A shell may have gaps between its marks, so its centre is a mean and needn't be a level. Weight in a distant band can pull a mark far out, and the centre too.", "The shares of the highest filled and the lowest empty state are means over any states that are degenerate with them. Those within 0.3 eV can differ, since a flatter band nearby can outweigh that state."], "caution": "Some of these results are doubtful; see the notes after them.", "structure": {"cell": {"a": 6.66}, "sites": [["Na", "4a", 0, 0, 0], ["Li", "4c", 0.25, 0.25, 0.25], ["Mg", "4d", 0.75, 0.75, 0.75], ["Ge", "4b", 0.5, 0.5, 0.5]], "relaxed_in": "r²SCAN", "starting_structure": "a calculated one from the Alexandria database"}, "values": {"filled_shells": {"Ge 4s": {"electrons_per_atom": 1.7, "centre_eV": -8.32, "lower_mark_eV": -8.9, "upper_mark_eV": -5.3}, "Ge 4p": {"electrons_per_atom": 4.4, "centre_eV": -2.13, "lower_mark_eV": -3.9, "upper_mark_eV": -0.8}}, "shares_within_0.3_eV_of_the_valence_band_top_percent": {"Ge 4p": 93, "the rest": 6}, "shares_within_0.3_eV_of_the_conduction_band_bottom_percent": {"Ge 4s": 9, "Ge 4p": 3, "the rest": 88}, "shares_of_the_highest_filled_state_percent": {"Ge 4p": 97, "the rest": 3}, "shares_of_the_lowest_empty_state_percent": {"Ge 4s": 10, "the rest": 90}}, "ground_state": {"method": "r²SCAN", "program": "our DFT code", "energy_above_hull_meV_per_atom": 51, "magnetic_order": "none"}, "notes_on_the_results": {"notes": ["The rest of the states lies in shells that aren't named, such as most elements' outer s, or in no orbital, as between the atoms. At the conduction-band bottom it is so large that the named shells are a poor description. Most metals' empty p shells aren't projected on, so their neighbours' counts and shares take in part of that weight.", "The remaining notes are on the crystal's structure and ground state.", "In r²SCAN, a gap as narrow as this crystal's is often half the real one, or less."]}, "run_times": {"this_property": ["Our DFT code, r²SCAN single point with density of states (4 atoms, 8×8×8 k-mesh, 15×15×15 k-mesh for the density of states): 14 s on 4 vCPUs (Intel Xeon)."]}}